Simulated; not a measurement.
{"formula": "Ba4Cu3Ge20", "space_group": "Pm-3n", "property": "relaxed structure and ground state", "method": {"name": "revPBE+D3", "program": "dft", "in_general": "The crystal is relaxed with density functional theory in a plane-wave PAW code, using revPBE+D3, with spin. That is revPBE, a GGA functional, with the D3(BJ) correction for dispersion forces. DFT starts from a learned potential's guess (PET-MAD or PET-OMat) where that lies near the starting structure, and from the starting structure too where the guess goes far. A few collinear magnetic orders are tried wherever a moment survives, and the relaxation keeps the starting symmetry unless such an order lowers it. All this is at 0 K, for perfectly ordered crystals, without zero-point energy, spin–orbit coupling or a Hubbard U."}, "structure": {"cell": {"a": 10.632}, "sites": [["Ba", "2a", 0, 0, 0], ["Ba", "6c", 0.25, 0, 0.5], ["Cu", "6d", 0.25, 0.5, 0], ["Ge", "16i", 0.183, 0.183, 0.183], ["Ge", "24k", 0, 0.1191, 0.3174]], "relaxed_in": "revPBE+D3", "starting_structure": "a measured one from the Crystallography Open Database", "before_relaxation": {"space_group": "Pm-3n", "cell": {"a": 10.676}, "sites": [["Ba", "2a", 0, 0, 0], ["Ba", "6c", 0.25, 0, 0.5], ["Cu", "6d", 0.25, 0.5, 0], ["Ge", "16i", 0.1832, 0.1832, 0.1832], ["Ge", "24k", 0, 0.1194, 0.3148]]}}, "values": {"volume_Å3_per_atom": 22.26, "density_g_per_cm3": 6.06, "formation_energy_eV_per_atom": -0.292, "band_gap_eV": 0.0, "magnetic_order": "none"}, "measured": ["Measured at an unlisted temperature: a = 10.676 Å (Johnsen et al., Chemistry of Materials 18, 4633, 2006; COD 4002394). The relaxed volume is 1.2% smaller. In the measured cell, the relaxed fractional coordinates put every atom within 0.03 Å of its measured place."], "notes_on_the_results": {"notes": ["Relaxed Ba₄Cu₃Ge₂₀: space group Pm-3n, 54 atoms in the primitive cell, 22.26 Å³ per atom, 6.06 g/cm³", "Neighbours: Ba1 has 20 Ge (8 at 3.37 and 12 at 3.60 Å). Ba2 has 20 Ge (8 at 3.53, 8 at 3.96 and 4 at 4.11 Å) and 4 Cu at 3.76 Å. Cu has 4 Ge at 2.39 Å and 4 Ba at 3.76 Å. Ge1 has 4 Ge (1 at 2.47 and 3 at 2.51 Å), 4 Ba (1 at 3.37 and 3 at 3.96 Å) and 3 Cu at 3.96 Å [6 more Ge at 3.89 to 3.97 Å]. Ge2 has 1 Cu at 2.39 Å, 3 Ge (2 at 2.51 and 1 at 2.53 Å) and 4 Ba (2 at 3.53, 1 at 3.60 and 1 at 4.11 Å) [7 more Ge at 3.88 to 4.02 Å].", "Formation energy: −0.292 eV per atom, from bcc Ba (space group Im-3m), fcc Cu (space group Fm-3m) and Ge (space group Fd-3m).", "Magnetism: no moments survive from a start with parallel spins.", "Band gap (revPBE+D3): none, so it is a metal. The density of states at the Fermi level, averaged over about 0.1 eV, is 0.30 per eV per atom."]}, "run_times": {"this_calculation": ["The learned potential PET-MAD, first guess at the structure, which DFT may not use (54 atoms): 14 s on 4 vCPUs (AMD EPYC).", "revPBE+D3 single point, 3 runs (54 atoms): from 17 s (3×3×3 k-mesh, spin-polarised) to 40 s (5×5×5 k-mesh) on 16 vCPUs, summing to 76 s.", "revPBE+D3 single point (54 atoms, 32 k-points, light settings): 60 s on 4 vCPUs (AMD EPYC).", "revPBE+D3 relaxation (54 atoms, 32 k-points, 4 steps): 20 s on 16 vCPUs (AMD EPYC).", "revPBE+D3 single point with band energies (54 atoms, 54 k-points, bands at 19 k-points): 1.9 min on 16 vCPUs (Intel Xeon).", "s-dftd3, D3 dispersion energies at several volumes (54 atoms): 1 s on 4 vCPUs (AMD EPYC).", "Together these used 61 vCPU-minutes."]}}